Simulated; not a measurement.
{"formula": "CsRbNbCl6", "space_group": "P-31c", "property": "relaxed structure and formation energy", "method": {"name": "r²SCAN+rVV10", "program": "dft"}, "notes": ["The hull is built from a list of measured and predicted phases of these elements, in the same method. Most of those were relaxed by a learned potential and then loosely by DFT, which in a few left the potential's cell as it was.", "In our tests the cohesive energies of 22 transition metals missed by 0.4 eV per atom on average, and a compound carries its elements' errors in proportion.", "The formation energy is relative to bcc Cs, bcc Rb, bcc Nb and Cl₂ molecules.", "Our list of phases has no other structure of this formula, so none was compared.", "Without a U, the gap in r²SCAN+rVV10 of a compound with moments on an open d shell can be several times too narrow.", "r²SCAN+rVV10 can choose the wrong magnetic order, or give one to a crystal that really has none."], "caution": "Some of these results are doubtful; see the notes after them.", "values": {"formation_energy_eV_per_atom": -1.928, "energy_above_hull_meV_per_atom": 104, "cohesive_energy_eV_per_atom": 3.73, "band_gap_eV": 0.45, "gap_is_direct": true, "least_direct_gap_eV": 0.45, "density_g_per_cm3": 2.79, "volume_Å3_per_atom": 34.71, "magnetic_order": "ferromagnetic", "kind_of_order_is_decided_in_this_method": false, "net_moment_μB_per_formula_unit": 1.0, "dimensions_of_bonding": 3, "is_polar": false, "nearest_neighbours_Å": {"Nb–Cl": 2.43, "Rb–Cl": 3.31, "Cs–Cl": 3.39}, "neighbours": {"Cs": "6 Cl at 3.39 Å [CsCl₆ octahedron, angles 77 to 103°]", "Rb": "6 Cl at 3.31 Å", "Nb": "6 Cl at 2.43 Å [NbCl₆ octahedron]", "Cl": "1 Nb at 2.43 Å, 1 Rb at 3.31 Å and 1 Cs at 3.39 Å"}, "lowest_mixture_of_other_formulas": [{"formula": "Cs2NbCl6", "space_group": "I4/mmm", "share_of_atoms": 0.5, "formation_energy_eV_per_atom": -2.057, "structure_is_by_analogy": true}, {"formula": "Rb2NbCl6", "space_group": "Fm-3m", "share_of_atoms": 0.5, "formation_energy_eV_per_atom": -2.006, "structure_is_from": "the Materials Project"}], "energy_above_that_mixture_meV_per_atom": 104}, "structure": {"cell": {"a": 7.922, "c": 11.498}, "sites": [["Cs", "2b", 0, 0, 0], ["Rb", "2c", "1/3", "2/3", 0.25], ["Nb", "2d", "2/3", "1/3", 0.25], ["Cl", "12i", 0.0806, 0.42, 0.628]], "relaxed_in": "r²SCAN+rVV10", "before_relaxation": {"source": "a calculated one from the Alexandria database", "space_group": "P-31c", "cell": {"a": 7.895, "c": 13.171}, "sites": [["Cs", "2b", 0, 0, 0], ["Rb", "2c", "1/3", "2/3", 0.25], ["Nb", "2d", "2/3", "1/3", 0.25], ["Cl", "12i", 0.0803, 0.4149, 0.6423]]}}, "notes_on_the_results": {"notes": ["DFT reaches this structure both by itself and after a learned potential has taken the relaxation's first steps. No distortion of lower symmetry was looked for, except any that an order of spins or orbitals brings, so the crystal may be unstable against one.", "The magnetic order is undecided, since the lowest states are too close to rank with confidence. The spins lie 7.3 Å or more apart and hardly couple, so they would be paramagnetic at all but the lowest temperatures.", "A distortion to a lower symmetry strains the crystal by up to 0.4% and shifts atoms by up to 0.05 Å, which is averaged out in the structure that is given. Before that averaging, Nb has 6 Cl (4 at 2.42 and 2 at 2.44 Å).", "The band gap is direct, at Γ. Both edges of the gap belong to the majority spin."], "on_the_method": {"known_error": "On compounds with a large volume per atom in our tests, it missed measured formation enthalpies by 0.06 eV per atom and volumes by 1.7% on average. Its competing phases and elements may have used any of our builds. Put on one zero, their energies agreed within 0.13 meV per atom in nine of ten, but about one magnetic run in fifty ended in another state."}}, "run_times": {"relaxation_and_ground_state": ["The learned potential PET-MAD, first guess at the structure, which DFT may not use (18 atoms): 10 s on 4 vCPUs (AMD EPYC).", "r²SCAN+rVV10 single point, 2 runs (18 atoms, 18 k-points, spin-polarised): 1.8 to 2.1 min each on 4 vCPUs (Intel Xeon).", "r²SCAN+rVV10 single point, 9 runs (spin-polarised): from 17 s (18 atoms, 48 k-points, light settings) to 65 s (18 atoms, 245 k-points) on 16 vCPUs (Intel Xeon), summing to 5.8 min.", "r²SCAN+rVV10 relaxation, 3 runs (18 atoms, spin-polarised): from 49 s (24 k-points, 2 steps) to 4.2 min (81 k-points, 8 steps) on 16 vCPUs (Intel Xeon), summing to 8.6 min.", "r²SCAN+rVV10 single point (18 atoms, 48 k-points, light settings): 20 s on 4 vCPUs (Intel Xeon).", "r²SCAN+rVV10 single point, 19 runs (spin-polarised): from 8 s (18 atoms, 48 k-points, light settings) to 3.6 min (36 atoms, 48 k-points) on 16 vCPUs, summing to 15 min.", "r²SCAN+rVV10 relaxation, 5 runs (spin-polarised): from 47 s (18 atoms, 45 k-points, 8 steps) to 2.0 min (36 atoms, 24 k-points, 5 steps) on 16 vCPUs, summing to 7.0 min.", "r²SCAN+rVV10 single point with band energies, 2 runs (18 atoms, 60 k-points, spin-polarised): 24 s (bands at 5 k-points) and 40 s (bands at 75 k-points) on 16 vCPUs (Intel Xeon).", "Together these used 10 vCPU-hours."]}}